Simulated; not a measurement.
{"step": "Zr(CH3)(Cp)* → Zr(Cp)* + CH3*", "abbreviations": {"Cp": "cyclopentadienyl, C5H5"}, "face": "ZrSi₂(021)", "about": "Part of a network of reactions for the thermal atomic layer deposition of ZrSi2 on itself. The slab was cut from the crystal at rev-vdW-DF2's lattice (a = 3.698, b = 14.789, c = 3.674 Å), and is 8.9 Å thick, with its lowest 56% of atoms held and Si outermost. In rev-vdW-DF2 it had the lowest surface energy, by only 2.8%, of 36 endings of 9 low-index faces that aren't polar, each in its smallest cell, at chemical potentials midway between those of the film's equilibria with its two neighbouring solids. In rev-vdW-DF2's tests of this slab with Cl, CO and an adatom, a finer k-mesh than the energies' moved an energy of adsorption by up to 0.02 eV (1.3%), a wider cell (where the site was the same) by 0.03 eV (2.3%), and more held layers by 0.10 eV (7.1%), where the percentages are of those energies' mean size. By rev-vdW-DF2's static energies this ending would take up more Si even at the film's Si-poor limit, so a lone fragment here binds to a face that would probably be partly covered.", "method": "Plane-wave PAW DFT in our DFT code. rev-vdW-DF2 made the structures and vibrations, from starts that learned potentials proposed, and r²SCAN+rVV10, optB88-vdW and RPBE are single points on those structures. optB88-vdW is close kin to rev-vdW-DF2, so their agreement shows little, and RPBE has no dispersion, so it binds large fragments too weakly. A star marks what is adsorbed. Each fragment is alone in its cell on a clean face, where a film that grows is crowded and rough. Energies are electronic, with no zero-point energy unless they say so. The slab is Zr18Si36, with its lowest 30 atoms held, in a cell of 0.92 nm² by 27.5 Å, with a dipole correction. Its k-mesh is 2×2 shifted for structures and 3×3 for energies, which are extrapolated from a Gaussian smearing of 0.2 eV. Each energy had a search for lower electronic states. rev-vdW-DF2's also tested for a magnet, and the other methods have spin only where it found one. Wavenumbers are with the slab held still, so by the reduced mass the stretch of a bond to one of its atoms is too low, by up to about half where that atom is much the lighter. Reactants and products are each at their lowest found, and apart, from runs that aren't among those timed here. Atoms count as bonded within 1.22 times the sum of their covalent radii plus 0.1 Å, and hollows of different stacking aren't told apart.", "search": "The learned potential PET-MAD began 18 scans and 40 guesses with the bonds half made, and refined the lowest, which it also tried at 24 other places. Another learned potential climbed from 32 copies of the lowest tops. DFT tried 2 of the lowest paths, and a lower one may exist. Moves between sites and conformers are taken to be faster than the step. One calculator jumped between all these structures, which is the likely cause of any warning on its trajectory's energy.", "known_errors": ["Against 15 barriers of small molecules on Ru, Rh, Ir and NiAl, derived from measurements (three are those of functionals that match molecular beams, one of them RPBE), the mean absolute error was 0.41 eV (46% of the mean size) in rev-vdW-DF2, 0.50 (55%) in r²SCAN+rVV10, 0.35 (39%) in optB88-vdW and 0.16 (18%) in RPBE. On average rev-vdW-DF2 put the 7 from the gas 0.56 eV (77%) too low, the 5 splittings on the surface 0.29 eV (31%) too low and the 3 recombinations 0.28 eV (22%) too high. In rev-vdW-DF2, 29 differences between them of over 0.2 eV (0.87 on average) were 58% off, and 86% had the right sign. So rev-vdW-DF2 missed our pass mark (0.2 eV and 25%, with differences under 50% off and 85% right in sign). RPBE met it. Trends between faces are barely tested. No measured case had a halogen, a precursor or a large ligand, or was on Mo or a silicide.", "In all 26 whole reactions that were checked against tabulated enthalpies (of metal halides, carbonyls and RuO₄), all four methods put the way from the gaseous precursor to the film too far uphill, by a mean 1.6 to 1.9 eV a molecule (47% to 57% of the mean size). Their spread doesn't show this error, and how it's shared among the steps is unknown.", "A random 162 steps were searched again on PET-MAD alone, about three times as hard and from another seed. In rev-vdW-DF2 its top was over 0.1 eV lower (about 14% of a typical barrier) in 24, and that much higher in 11. Only 10 of the lower ones were converged saddles that lead to the products, and those were at most 0.5 eV lower.", "As a test of the program alone, VASP made r²SCAN+rVV10 single points on the same structures for 1099 steps of smaller fragments without spin. Its barriers differed from our DFT code's by a mean 0.004 eV (0.6% of their mean size), and by at most 0.03."], "outcome": "The top is a saddle that was converged on DFT's forces, with a negative curvature along its mode. DFT relaxations from its two sides gave the structures before and after it. Those could stop at 0.05 eV/Å, so either may be a shelf and no true minimum.", "top_above_the_reactants_eV": {"rev-vdW-DF2": 0.15, "r²SCAN+rVV10": 0.15, "optB88-vdW": 0.13, "RPBE": 0.09, "range": "0.06 eV, 46% of their mean size (0.02 eV without RPBE)"}, "reaction_energy_eV": {"rev-vdW-DF2": -1.12, "r²SCAN+rVV10": -1.22, "optB88-vdW": -1.11, "RPBE": -1.23, "range": "0.12 eV, 10% of their mean size (0.11 eV without RPBE)", "signs": "agree"}, "rates": {"about": "By transition-state theory, at kT/h over the highest in free energy of the top and the two sides, with no tunnelling, diffusion or count of equivalent paths. Where two fragments meet, a constant is per site, and is to be multiplied by both coverages. The adsorbate's atoms vibrate harmonically on a rigid slab, with imaginary modes and those under 50 cm⁻¹ raised to that, which understates the entropy of what is loosely bound.", "°C": [200, 300, 400], "forward": {"rev-vdW-DF2_zero_point_change_to_the_top_eV": 0.01, "rev-vdW-DF2_prefactor_over_the_top_at_300_°C_per_s": "7.5e+12", "log10_rate_constant_per_s": {"rev-vdW-DF2": [11.2, 11.5, 11.7], "r²SCAN+rVV10": [11.1, 11.4, 11.7], "optB88-vdW": [11.4, 11.6, 11.8], "RPBE": [11.7, 12.0, 12.1], "range": [0.6, 0.6, 0.4], "range_without_RPBE": [0.3, 0.2, 0.1]}}, "backward": {"rev-vdW-DF2_zero_point_change_to_the_top_eV": -0.01, "rev-vdW-DF2_prefactor_over_the_top_at_300_°C_per_s": "3.3e+12", "log10_rate_constant_per_s": {"rev-vdW-DF2": [-0.9, 1.5, 3.1], "r²SCAN+rVV10": [-2.0, 0.5, 2.3], "optB88-vdW": [-0.5, 1.8, 3.4], "RPBE": [-1.4, 1.0, 2.8], "range": [1.5, 1.3, 1.1], "range_without_RPBE": [1.5, 1.3, 1.1]}}}, "in_rev-vdW-DF2": {"apart": {"Zr(CH3)(Cp)*": "Zr to 3 Si and 3 Zr; C to 1 Zr; H to 1 Zr", "Zr(Cp)*": "Zr to 4 Si and 2 Zr", "CH3*": "C to 1 Si and 1 Zr; H to 1 Zr"}, "along_the_path": {"before": {"eV_against_the_top_on_the_structures_mesh": -0.09, "parting_Zr1–C2_Å": 2.68, "bonded": "Zr to 4 Si and 2 Zr; C to 1 Si"}, "top": {"eV_against_the_top_on_the_structures_mesh": 0.0, "parting_Zr1–C2_Å": 3.16, "bonded": "Zr to 4 Si and 2 Zr; C to 1 Si"}, "after": {"eV_against_the_top_on_the_structures_mesh": -0.48, "parting_Zr1–C2_Å": 3.91, "bonded": "Zr to 4 Si and 3 Zr; C to 1 Si and 1 Zr; H to 1 Zr"}}, "at_the_top": {"bonds_to_the_slab_Å": {"Zr1–Si(s)": [2.63, 2.81, 2.95, 3.12], "Zr1–Zr(s)": [3.07, 3.23], "C2–Si(s)": [1.96]}, "own_bonds_Å": {"Zr1–C6": 2.56, "Zr1–C8": 2.57, "C6–C8": 1.42, "Zr1–C10": 2.52, "C8–C10": 1.42, "Zr1–C12": 2.48, "C10–C12": 1.42, "Zr1–C14": 2.5, "C6–C14": 1.42, "C12–C14": 1.43}, "bader_charge_e": 0.25, "bader_charges_e": {"Zr1": 1.38, "C2": -0.65, "C6": -0.14, "C8": -0.14, "C10": -0.14, "C12": -0.17, "C14": -0.17}, "work_function_eV": {"clean": 4.95, "with_it": 4.16}, "d_band_centre_of_the_bonded_atoms_when_clean_eV": 1.31, "largest_move_of_a_slab_atom_Å": 0.19, "wavenumbers_cm-1": "59i 49 57 77 113 118 128 155 224 275 289 300 457 595 597 680 730 768 782 790 825 828 865 882 997 1002 1048 1050 1113 1198 1245 1346 1353 1377 1383 1417 1421 2887 2970 3005 3124 3127 3139 3139 3150", "structure_Å": "Zr1 0.00 0.00 0.89; C2 2.65 1.59 1.55; H3 2.97 2.65 1.47; H4 3.45 1.00 2.01; H5 1.77 1.59 2.21; C6 -1.63 0.09 2.86; H7 -2.56 0.65 2.78; C8 -1.47 -1.29 2.56; H9 -2.24 -1.96 2.21; C10 -0.11 -1.63 2.81; H11 0.33 -2.62 2.69; C12 0.57 -0.47 3.27; H13 1.61 -0.41 3.56; C14 -0.38 0.61 3.29; H15 -0.19 1.63 3.61; Si(s) 0.48 -0.22 -2.01; Zr(s) -2.16 -0.73 -1.16; Zr(s) 0.01 2.50 -1.15; Si(s) 2.34 0.99 -0.30; Si(s) 0.15 -2.24 -0.47; Si(s) -2.40 1.80 0.02"}}, "run_times": ["a search for a fragment's poses with the learned potential PET-MAD (69 atoms): 466 s on 16 vCPUs (AMD EPYC).", "a search for a step's saddles with the learned potential PET-MAD (69 atoms): 731 s on 16 vCPUs (AMD EPYC).", "rev-vdW-DF2 search for a saddle and its ends in our DFT code, with the learned potential PET-MAD choosing the steps (69 atoms): 469 s on 16 vCPUs (Intel Xeon).", "rev-vdW-DF2 relaxation of a slab in our DFT code (54 atoms): 18 s on 16 vCPUs (AMD EPYC).", "rev-vdW-DF2 single point on a slab in our DFT code, with a search for lower electronic states, 3 runs (54 to 69 atoms): 10 to 330 s each on 16 vCPUs (AMD EPYC, Intel Xeon).", "r²SCAN+rVV10 single point on a slab in our DFT code, with a search for lower electronic states, 2 runs (54 to 69 atoms): 122 to 227 s each on 16 vCPUs (Intel Xeon).", "optB88-vdW single point on a slab in our DFT code, with a search for lower electronic states, 2 runs (54 to 69 atoms): 75 to 88 s each on 16 vCPUs (Intel Xeon).", "RPBE single point on a slab in our DFT code, with a search for lower electronic states, 2 runs (54 to 69 atoms): 42 to 58 s each on 16 vCPUs (Intel Xeon).", "searches for saddles and their ends with a learned potential, and not DFT (69 atoms): 25 s on one shared H100.", "rev-vdW-DF2 force constants of an adsorbate by finite differences in our DFT code, 3 runs (69 atoms): 306 to 611 s each on 16 vCPUs (AMD EPYC, Intel Xeon)."]}